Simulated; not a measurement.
{"material": "Fd-3m LaRh₂(100) on P-42₁c Pd₄S(100)", "family": "joints between two conductors", "design": {"substrate": "Pd4S", "film": "LaRh2", "fit": 1}, "method": "One abrupt interface between two stoichiometric slabs in vacuum, at 0 K, with the film strained to the substrate. Indices are on the axes of each space group's standard setting. Each crystal was relaxed beforehand in r²SCAN+rVV10 in VASP. The learned potential PET-MAD ranked its faces and endings, and with D3 chose the arrangement, and but for magnetic metals and some other magnets set the film's thinning and inner displacements and each slab's far face, which DFT holds as they are. r²SCAN+rVV10 in our DFT code (PAW, 480 eV, dipole correction) relaxed up to 6 Å on each side of the interface, and the same atoms of each slab alone, for up to three pairs of endings. The values are those of the pair with the highest work of separation less the cost of its two cuts, which is the potential's less what the bare slabs gain in DFT.", "check_against_measurements": {"summary": "The works were compared with published values for 30 pairs. The 6 pairs of solid elements, whose values rest on estimated surface energies, were 0.27 J/m² off (root mean square), but the 24 of a metal on a carbide, nitride or boride, mostly measured as liquid drops and then raised by 28% (the median by which the solid metals' calculated surface energies exceed their liquids' measured surface tensions), were 1.3 J/m² too high on average, and their differences hardly beat predicting none (1.15 against 1.26 J/m²). The work functions of 41 faces, nearly all of elements, were 0.31 eV off, and 0.11 eV too low on average. Works between other compounds, and the distance, are unchecked. About a fifth of the library was added after this comparison: most of its magnets, ordered alloys and semimetals, every crystal of over 24 atoms, and those with Pr, Nd or a noble gas.", "properties": {"work of separation": {"bar": "missed, with an error in a change of 1.18 J/m², against a bar of 0.45 and 1.44 for predicting no change", "least_change_taken_as_resolved": "1.45 J/m²"}, "contact potential": {"bar": "missed, with an error in a change of 0.41 eV, against a bar of 0.30 and 0.82 for predicting no change", "least_change_taken_as_resolved": "0.45 eV"}}}, "warnings": ["Nothing tests how far the two crystals would react in time, or whether this interface could be grown. Other faces, endings or oxygen contents can give very different values."], "caution": "Some of these results are doubtful; see the notes after them.", "substrate": {"formula": "Pd4S", "space_group": "P-42_1c", "lattice_lengths_A": [5.136, 5.136, 5.599], "face": "(100)", "cells_in_the_ending": 1, "outer_planes_before_relaxing": "Pd, Pd₂ at 0.5 Å, Pd at 1.1 Å, S at 1.8 Å", "on_the_relaxed_bare_face": "each element's outermost atom lies at a depth of 0.0 Å for Pd and 1.3 Å for S", "bare_work_function_eV": 4.89}, "film": {"formula": "LaRh2", "space_group": "Fd-3m", "lattice_lengths_A": [7.628, 7.628, 7.628], "face": "(100)", "cells_in_the_ending": 1, "outer_planes_before_relaxing": "La, Rh₂ at 1.0 Å, La at 1.9 Å, Rh₂ at 2.9 Å", "on_the_relaxed_bare_face": "each element's outermost atom lies at a depth of 0.0 Å for La and 1.2 Å for Rh", "note": "The lattice lengths are the unstrained crystal's, and the bare levels the strained film's.", "bare_work_function_eV": 2.5}, "fit": "1 cell of LaRh₂(100) on 1 of Pd₄S(100), with [01-1] along [010], in 28.8 Å² and 46 atoms; the film is strained by +3.8% and −4.8% in the plane and +1.2% along its normal", "values": {"work_of_separation_J_per_m2": 3.57, "shortest_distance_across_A": 2.67, "contact_potential_eV": -2.39}, "standard_errors": {}, "definitions": {"work_of_separation_J_per_m2": "The energy to part the interface into two relaxed slabs, with the film still strained.", "shortest_distance_across_A": "The shortest distance between an atom of the substrate and one of the film.", "contact_potential_eV": "The film's work function less the substrate's, on the bare faces that join."}, "search": ["the learned potential PET-MAD, with D3's dispersion, relaxed 64 placings of 6 pairs of endings, and has a work of separation of 3.91 J/m² for this one", "Pd₄S ends, before relaxing and in one cell of its face, in Pd, Pd₂ at 0.5 Å, Pd at 1.1 Å, S at 1.8 Å", "LaRh₂ ends, before relaxing and in one cell of its face, in La, Rh₂ at 1.0 Å, La at 1.9 Å, Rh₂ at 2.9 Å"], "other_endings": ["in the same DFT with LaRh₂ ending in Rh₂, La at 1.0 Å, Rh₂ at 1.9 Å, La at 2.9 Å, which ranks 0.17 J/m² behind: contact potential −0.85 eV and work of separation 3.50 J/m², with a bare work function of 4.04 eV for LaRh₂ and Rh–Pd nearest across (its joined cell's furthest atom, of La, moved 0.41 Å; less sure, for a slab that may have changed form)", "in the same DFT with LaRh₂ ending in Rh, La at 1.0 Å, Rh₂ at 1.9 Å, La at 2.9 Å (the cut goes through a plane of Rh₂, and leaves it partly filled, with Rh), which ranks 0.32 J/m² behind: contact potential −1.70 eV and work of separation 3.44 J/m², with a bare work function of 3.20 eV for LaRh₂ and Rh–Pd nearest across (its joined cell's furthest atom, of Pd, moved 1.27 Å; less sure, for a rearranged joined cell and a slab that may have changed form)"], "bonding": "shortest distance across 2.67 Å (La–Pd, the film's atom first); contacts within 1.17 times their covalent radii and 0.7 Å of both atoms' shortest: La–Pd 31.3 per nm² at 2.67–3.33 Å, Rh–Pd 20.9 per nm² at 2.69–3.02 Å, La–S 3.5 per nm² at 3.17 Å", "structure": {"cell_A": [[5.136, 0.0, 0.0], [0.0, 5.599, 0.0], [0.0, 0.0, 40.32]], "symbols": "S Pd Pd Pd Pd S Pd Pd Pd Pd S Pd Pd Pd Pd S Pd Pd Pd Pd S Pd Pd Pd Pd Rh Rh La Rh Rh La Rh Rh La Rh Rh La Rh Rh La Rh Rh La Rh Rh La", "substrate_atoms": 25, "positions_from_the_learned_potential_A": [[2.71, 3.04, 7.37], [3.87, 4.87, 8.25], [4.48, 2.09, 8.47], [1.92, 1.23, 8.65], [1.31, 4.01, 8.92], [0.15, 0.28, 9.79], [3.54, 3.66, 10.62], [3.39, 0.85, 11.06], [0.8, 2.11, 11.21], [1.08, 4.85, 11.64], [2.59, 2.81, 12.48], [3.94, 4.72, 13.17], [4.38, 1.92, 13.61], [1.81, 0.88, 13.79], [1.32, 3.76, 14.25], [5.1, 5.59, 14.97], [3.41, 2.94, 15.87], [3.08, 5.58, 16.03], [0.88, 1.71, 16.26], [0.55, 4.53, 17.04], [2.12, 2.92, 17.78], [3.3, 4.52, 18.96], [4.08, 1.45, 18.01], [0.65, 0.19, 19.63], [0.58, 3.05, 19.6], [1.89, 1.63, 32.95], [4.48, 1.63, 32.95], [0.61, 4.43, 32.48], [3.18, 3.11, 31.22], [3.18, 0.15, 31.23], [0.61, 1.63, 30.33], [4.48, 4.43, 29.31], [1.88, 4.43, 29.31], [3.18, 1.63, 28.32], [0.61, 0.24, 27.36], [0.6, 3.03, 27.36], [3.18, 4.43, 26.44], [1.9, 1.63, 25.43], [4.46, 1.63, 25.43], [0.61, 4.43, 24.44], [3.19, 3.02, 23.48], [3.18, 0.23, 23.49], [0.57, 1.63, 22.59], [4.45, 4.41, 21.59], [1.89, 4.43, 21.62], [3.09, 1.63, 20.48]], "relaxed_positions_A": [[2.71, 3.04, 7.37], [3.87, 4.87, 8.25], [4.48, 2.09, 8.47], [1.92, 1.23, 8.65], [1.31, 4.01, 8.92], [0.15, 0.28, 9.79], [3.54, 3.66, 10.62], [3.39, 0.85, 11.06], [0.8, 2.11, 11.21], [1.08, 4.85, 11.64], [2.59, 2.81, 12.48], [3.94, 4.72, 13.17], [4.38, 1.92, 13.61], [1.81, 0.88, 13.79], [1.32, 3.74, 14.25], [5.12, 5.6, 14.96], [3.47, 2.98, 15.88], [3.1, 5.62, 16.05], [0.91, 1.75, 16.25], [0.58, 4.6, 17.06], [2.13, 2.95, 17.76], [3.34, 4.55, 18.95], [4.11, 1.48, 18.01], [0.69, 0.21, 19.64], [0.6, 3.09, 19.6], [1.9, 1.63, 32.94], [4.49, 1.63, 32.94], [0.62, 4.43, 32.47], [3.19, 3.11, 31.21], [3.18, 0.15, 31.22], [0.62, 1.63, 30.32], [4.49, 4.43, 29.3], [1.89, 4.43, 29.29], [3.19, 1.63, 28.31], [0.62, 0.24, 27.35], [0.61, 3.03, 27.35], [3.19, 4.43, 26.43], [1.89, 1.64, 25.41], [4.47, 1.63, 25.41], [0.61, 4.43, 24.44], [3.19, 3.03, 23.48], [3.16, 0.22, 23.5], [0.59, 1.62, 22.58], [4.44, 4.44, 21.55], [1.89, 4.41, 21.59], [3.11, 1.66, 20.48]], "largest_force_eV_per_A": 0.029}, "notes_on_the_results": {"warnings": ["The joined cell has rearranged, moving an atom of Pd in Pd₄S by 1.5 Å, and another search could end elsewhere.", "In the joined cell, through much of the slab of Pd₄S, some distances between neighbours have changed by about 0.5 Å beyond any strain, so it may no longer have the structure that is named."]}, "run_times": ["structure search with the learned potential PET-MAD and D3 (46 atoms): 204 s on 16 vCPUs (AMD EPYC).", "r²SCAN+rVV10 relaxation of a slab in our DFT code, 7 runs (21 to 46 atoms): 34 to 188 s each on 16 vCPUs (AMD EPYC, Intel Xeon).", "r²SCAN+rVV10 single point of a slab in our DFT code, 7 runs (21 to 46 atoms): 28 to 182 s each on 16 vCPUs (AMD EPYC, Intel Xeon)."]}